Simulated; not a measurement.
{"formula": "TlSrSbI6", "space_group": "P312", "property": "refractive index and optical absorption", "method": {"name": "r²SCAN+rVV10 by independent particles, moved to HSE06's gap, without excitons, local fields, phonons or spin–orbit coupling", "program": "dft", "known_error": "In our tests on 54 crystals with direct gaps over 1.2 eV, it missed the refractive index measured below the gap by 3% on average, while Abbe numbers were about a quarter too high, and absorption near the edge was often only half the measured."}, "notes": ["If p, d or f levels of Tl, Sb and I form a band edge, spin–orbit coupling mixes them, which can brighten a weak or forbidden transition, though not one that parity forbids.", "The onsets share the error of HSE06's gap. In our tests on ten halides of Tl or Pb, HSE06 without spin–orbit coupling missed the measured gap by 0.3 eV on average, either way.", "In our tests on five halides of Tl or Pb, HSE06's gap with the coupling was 0.4 to 1.0 eV narrower than the measured one.", "Coordinates of k are in the reciprocal axes of the conventional cell.", "The remaining notes are on the crystal's structure and ground state.", "Without spin–orbit coupling, the gap in r²SCAN+rVV10 of a halide of Tl or Pb is typically about 10% too narrow.", "With spin–orbit coupling a gap in r²SCAN+rVV10 is usually too narrow, so it needn't be nearer the real one than the gap without."], "caution": "Some of these results are doubtful; see the notes after them.", "values": {"refractive_index_at_long_wavelengths": 2.32, "electronic_permittivity": 5.4, "refractive_index_at_589_nm": 2.58, "refractive_index_at_589_nm_by_polarisation": {"across c": 2.57, "along c": 2.58}, "birefringence_at_long_wavelengths": 0.007, "birefringence_at_589_nm": 0.011, "abbe_number": null, "onset_of_direct_absorption_at_1_per_μm_eV": 2.78, "onset_above_band_gap_eV": 0.37, "onset_of_direct_absorption_at_10_per_μm_eV": 2.97, "direct_absorption_at_589_nm_per_μm": 0, "efficiency_of_an_ideal_solar_cell_0.5_μm_thick_by_direct_absorption_percent": 6.2}, "structure": {"cell": {"a": 8.022, "c": 7.325}, "sites": [["Tl", "1a", 0, 0, 0], ["Sr", "1d", "1/3", "2/3", 0.5], ["Sb", "1f", "2/3", "1/3", 0.5], ["I", "6l", 0.369, 0.0219, 0.7452]], "relaxed_in": "r²SCAN+rVV10", "starting_structure": "a calculated one from the Alexandria database"}, "ground_state": {"method": "r²SCAN+rVV10", "program": "dft", "energy_above_hull_meV_per_atom": 47, "magnetic_order": "none"}, "notes_on_the_results": {"notes": ["Every transition is moved up by 0.37 eV, which makes the least direct gap 2.78 eV, as in HSE06. The band gap in HSE06 is 2.41 eV, and without phonons nothing is absorbed between the two.", "The transition across r²SCAN+rVV10's least direct gap, at a point near k = (0.07, 0.07, 0.34), is weak: its Kane energy 2|p|²/m is 0.71 eV, as a mean over polarisations (1.0 across c and 0.08 along c). The first transition at that point whose mean Kane energy is 1 eV or more lies 0.28 eV higher.", "The polarisations' onsets lie close together: their spread, from where one reaches 1 per μm to where all do, is 0.08 eV.", "Up to 10 eV, the mean ε₂, smoothed by 0.1 eV, has peaks of 8.2 at 3.5 eV, 7.3 at 4.3 eV, 4.4 at 6.3 eV and 5.1 at 8.1 eV.", "The mean index rises by 0.2965 from 656 to 486 nm, for an Abbe number of 5.3, which doesn't count, since with phonons the crystal would absorb some of that light across its indirect gap.", "Sunlight (AM1.5G) offers 7.4 mA/cm² above the band gap of 2.41 eV, of which a film 500 nm thick on a mirror, with no reflection at its front, absorbs 3.2 by direct transitions. With only the radiative loss of a perfect absorber with that gap, a film's efficiency would be 6.2%. With so indirect a gap a real film also absorbs with a phonon's help, as silicon does, and could be far more efficient.", "Spin–orbit coupling, which is left out, narrows the least direct gap by 0.49 eV, and may move the onsets by as much. A solar cell's efficiency could be far from this one."]}, "run_times": {"this_property": ["HSE06 single point with band energies (9 atoms, 36 k-points, bands at 4 k-points): 79 s on 16 vCPUs (Intel Xeon).", "r²SCAN+rVV10 single point with independent-particle optics (9 atoms, 4×4×4 k-mesh, 143 bands, k·p interpolation between the k-points): 94 s on 4 vCPUs (Intel Xeon).", "r²SCAN+rVV10 single point with independent-particle optics (9 atoms, 4×4×4 k-mesh, 1 k-point for the optics, 27 empty bands): 59 s on 4 vCPUs (Intel Xeon).", "Together these used 31 vCPU-minutes."]}}